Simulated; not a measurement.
{"formula": "Sr2Nb2O7", "space_group": "Cmc2_1", "property": "Seebeck coefficient against doping and temperature", "of": {"carriers": "electrons"}, "method": {"name": "Boltzmann equation at a constant relaxation time, on r²SCAN's bands with spin–orbit coupling", "program": "The DFT code and BoltzTraP2 26.3.1", "known_error": "In our only tests with gaps over 1 eV in r²SCAN, on three oxides and TiCoSb, whose gaps reach 2.2 eV, it fell short of all 14 measured coefficients, typically by a third. Our checks add no k-points between the lines that a note describes, so a value can occasionally be off by several times what they show, above all where many bands cross near an edge, as in a supercell."}, "notes": ["Each mass is that of one parabolic band with as many electrons and the same conductivity or Seebeck coefficient.", "While one sign of carrier conducts, the coefficient depends on how the relaxation time changes with energy, and not on its length. The second set of values has scattering in proportion to the density of states, which in doped crystals missed measurements by more, nearly always falling short, and sometimes had the wrong sign.", "Doping only moves the Fermi level in the static crystal's bands, which is crude at 10²¹ per cm³. Phonon drag and polarons are left out, and whether the crystal can be so doped or so heated isn't calculated.", "The remaining notes are on the crystal's structure and ground state.", "In a wide-gap oxide of Ti, V, Nb, Ta, Mo or W, the gap in r²SCAN is typically 0 to 15% below the measured edge of absorption, by our tests."], "caution": "Some of these results are doubtful; see the notes after them.", "values": {"net_doping_per_cm3": [1e+18, 1e+19, 1e+20, 1e+21], "seebeck_coefficient_microvolt_per_K": {"300 K": [-542, -345, -161, -65], "600 K": [-643, -445, -254, -110], "900 K": [-706, -508, -314, -142]}, "seebeck_coefficient_with_scattering_by_density_of_states_microvolt_per_K": {"300 K": [-492, -296, -123, 4], "600 K": [-583, -385, -194, -63], "900 K": [-648, -450, -258, -116]}, "seebeck_coefficient_by_axis_microvolt_per_K": {"a": {"300 K": [-553, -356, -171, -73], "600 K": [-658, -460, -268, -120], "900 K": [-720, -522, -327, -151]}, "b": {"300 K": [-469, -270, -72, -48], "600 K": [-544, -346, -152, -30], "900 K": [-599, -401, -206, -42]}, "c": {"300 K": [-531, -334, -145, -1], "600 K": [-598, -400, -203, -19], "900 K": [-635, -437, -239, -44]}}, "conductivity_over_relaxation_time_1e18_per_ohm_m_s": {"300 K": [0.02, 0.2, 1.9, 13], "600 K": [0.017, 0.17, 1.6, 13], "900 K": [0.014, 0.14, 1.4, 12]}, "conductivity_over_relaxation_time_by_axis_1e18_per_ohm_m_s": {"a": {"300 K": [0.043, 0.43, 4.2, 36], "600 K": [0.039, 0.39, 3.9, 34], "900 K": [0.037, 0.36, 3.6, 33]}, "b": {"300 K": [0.0049, 0.047, 0.29, 0.55], "600 K": [0.002, 0.02, 0.15, 0.44], "900 K": [0.0011, 0.011, 0.092, 0.36]}, "c": {"300 K": [0.013, 0.12, 1.1, 4.1], "600 K": [0.0085, 0.085, 0.78, 3.3], "900 K": [0.0056, 0.056, 0.52, 2.6]}}, "fermi_level_above_the_conduction_band_bottom_eV": {"300 K": [-0.1, -0.04, 0.04, 0.19], "600 K": [-0.26, -0.14, -0.01, 0.17], "900 K": [-0.45, -0.27, -0.08, 0.15]}, "conductivity_mass_in_electron_masses": {"300 K": [1.4, 1.4, 1.5, 2.1], "600 K": [1.7, 1.7, 1.8, 2.2], "900 K": [2.0, 2.0, 2.0, 2.3]}, "seebeck_mass_in_electron_masses": {"300 K": [1.5, 1.5, 1.5, 2.2], "600 K": [1.6, 1.6, 1.6, 2.0], "900 K": [1.7, 1.7, 1.8, 1.9]}, "highest_power_factor_over_relaxation_time_1e10_W_per_m_K2_s": {"300 K": 5.7, "600 K": 16, "900 K": 25}, "doping_at_that_power_factor_per_cm3": {"300 K": 1e+21, "600 K": 1e+21, "900 K": 9e+20}, "seebeck_coefficient_at_that_power_factor_microvolt_per_K": {"300 K": -65, "600 K": -112, "900 K": -150}, "with_a_coefficient_of_at_least_100_microvolt_per_K": {"highest_power_factor_over_relaxation_time_1e10_W_per_m_K2_s": {"300 K": 4.8}, "doping_at_that_power_factor_per_cm3": {"300 K": 1e+20}, "seebeck_coefficient_at_that_power_factor_microvolt_per_K": {"300 K": -150}}, "gap_of_these_bands_eV": 3.21}, "structure": {"cell": {"a": 3.961, "b": 26.88, "c": 5.736}, "sites": [["Sr", "4a", 0, 0.0515, 0], ["Sr", "4a", 0, 0.2078, 0.4339], ["Nb", "4a", 0, 0.3383, 0.4677], ["Nb", "4a", 0, 0.4419, 0.9989], ["O", "4a", 0, 0.0486, 0.5265], ["O", "4a", 0, 0.1508, 0.0029], ["O", "4a", 0, 0.2855, 0.6798], ["O", "4a", 0, 0.3001, 0.2056], ["O", "4a", 0, 0.3895, 0.7947], ["O", "4a", 0, 0.4073, 0.3027], ["O", "4a", 0, 0.4924, 0.752]], "relaxed_in": "r²SCAN", "starting_structure": "a measured one from the Crystallography Open Database"}, "ground_state": {"method": "r²SCAN", "program": "dft", "energy_above_hull_meV_per_atom": 0, "magnetic_order": "none"}, "notes_on_the_results": {"notes": ["The bands have a gap of 3.21 eV, against a gap of 3.21 eV without spin–orbit coupling.", "The sums count the calculated bands' states within 1.2 eV of the band edges, with BoltzTraP2's limit on the Fermi function's argument (fd._FD_XMAX) set to 60. For the second set, our script finds the mean squared velocity at each energy in bins of 0.005 meV, on up to eight randomly shifted k-meshes.", "BoltzTraP2 interpolated the bands from 481 k-points that symmetry leaves distinct, and misses further points near the edges by about 1 meV. The crystal's lattice planes lie up to 13.4 Å apart, so each k-point near a band edge was put on a line of 16 across the zone, at right angles to those planes. As a check, the sums were repeated with lines of half as many, and with a Fourier series that is smoother from one line to the next, each time with other random shifts. That changes the given tables of Seebeck coefficients and conductivities by 1% or less, with a coefficient's size taken as at least 86 μV/K and at most 500.", "The values without an axis are for grains of all orientations side by side. It can conduct under 5% as well along b as it does at best, so the coefficient there is of little use.", "The highest power factor is sought among the dopings of 10¹⁷ to 10²¹ per cm³ that give the coefficient the carriers' own sign, and leave the Fermi level within 0.5 eV of the gap. At 300 K it is still rising at one of those limits. At 300 K its coefficient is under 100 μV/K in size, so the carriers' own conduction of heat would leave a poor thermoelectric."]}, "run_times": {"this_property": ["r²SCAN+SOC single point with band energies, 4 runs (22 atoms, 40 k-points): from 2.0 min (bands at 43 k-points) to 9.7 min (bands at 191 k-points) on 16 vCPUs, summing to 25 min.", "BoltzTraP2, band interpolation and Boltzmann transport, 3 runs (22 atoms, 40 bands): from 66 s (269 irreducible k-points) to 91 s (481 irreducible k-points) on 4 vCPUs (AMD EPYC), summing to 4.0 min.", "Together these used 6.8 vCPU-hours."]}}